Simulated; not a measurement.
{"formula": "Fe2PaWO8", "space_group": "I-4m2", "property": "magnetic ground state among collinear orders", "method": {"name": "r²SCAN+U (U = 2.5 eV on Fe and 3 eV on W)", "program": "dft", "known_error": "On oxides and halides with a U in our tests, it told rightly whether a magnet has a net moment or is an antiferromagnet in 158 of 184, missed measured ordered moments by 0.3 μB on average, and gave an order to 10 of 11 that really have none."}, "notes": ["The moments are spins alone, and a site's is that within a sphere whose radius is about 0.4 of its atom's shortest bond.", "A label such as Fe1 counts that element's sites, in the structure's order.", "The values with spin–orbit coupling rest on a further run, with no atom moved and the spins started along c. All the others leave it out.", "Few compounds of Pa have been made, so a missing competing phase is likelier than usual.", "In our tests on oxides, the gap in r²SCAN with a U missed measured ones by 0.5 eV on average, and was about as often too wide as too narrow."], "caution": "Some of these results are doubtful; see the notes after them.", "structure": {"cell": {"a": 6.565, "c": 6.779}, "sites": [["Fe", "2a", 0, 0, 0], ["Fe", "2c", 0, 0.5, 0.25], ["Pa", "2b", 0, 0, 0.5], ["W", "2d", 0, 0.5, 0.75], ["O", "8i", 0.2072, 0, 0.1872], ["O", "8i", 0.3237, 0, 0.5149]], "relaxed_in": "r²SCAN+U (U = 2.5 eV on Fe and 3 eV on W)", "starting_structure": "a calculated one from the Alexandria database"}, "values": {"magnetic_order": "antiferromagnetic", "kind_of_order_is_decided_in_this_method": true, "net_moment_μB_per_formula_unit": 0.0, "site_moments_μB": {"Fe1": [3.75, -3.75], "Fe2": [3.28, -3.28], "O1": [0.14, -0.14], "O2": [0.03, -0.03]}, "with_spin_orbit": {"sizes_of_spin_moments_μB": {"Fe": {"from": 3.28, "to": 3.74}}}, "without_it_on_the_same_k_points": {"sizes_of_spin_moments_μB": {"Fe": {"from": 3.28, "to": 3.75}}}, "list_of_orders": [{"order": "the ground state's order (spins opposed in 1/4 of the Fe1–Fe2 pairs at 3.69 Å, half of the Fe1–Fe1 pairs at 5.75 Å and half of the Fe2–Fe2 pairs at 5.75 Å)", "energy_meV_per_magnetic_atom": -14.1}, {"order": "spins opposed in half of the Fe1–Fe2 pairs at 3.69 Å, half of the Fe1–Fe1 pairs at 5.75 Å and half of the Fe2–Fe2 pairs at 5.75 Å", "energy_meV_per_magnetic_atom": -13.7}, {"order": "spins opposed in all of the Fe1–Fe2 pairs at 3.69 Å, none of the Fe1–Fe1 pairs at 5.75 Å and none of the Fe2–Fe2 pairs at 5.75 Å", "energy_meV_per_magnetic_atom": -11.4}, {"order": "parallel spins", "energy_meV_per_magnetic_atom": 0}]}, "ground_state": {"method": "r²SCAN+U", "program": "dft", "energy_above_hull_meV_per_atom": 217}, "notes_on_the_results": {"notes": ["By their coarse meshes of k-points, the list's energies can be several meV off.", "Spins are opposed in 1/4 of the Fe1–Fe2 pairs at 3.69 Å. The spins form (101) layers 1.2 to 3.5 Å apart, two up and two down.", "This is the lowest state found from eight collinear starts. The list's distances and energies, per Fe, are from rougher runs with fewer k-points, on the structure relaxed from parallel spins. With the two compared states relaxed and with the full k-points, this state lies 14.2 meV per Fe below parallel spins. In rougher runs, whose k-points may differ, another magnetic order lies only 2.7 meV per Fe above the one that is given, and has a gap in r²SCAN+U that is about 0.3 eV narrower. The list leaves out further states, from −9.6 up.", "The electrons with a U may settle in several states, and this is the lowest that a search found in this cell. A run that starts from free atoms' orbitals, with high parallel spins, ends instead in another insulating state. That lies 15 meV per atom above the lowest state that a search of the orbitals finds, with both on a starting guess that a learned potential had relaxed and DFT hadn't."]}}